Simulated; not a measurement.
{"material": "amorphous Ti₀.₈La₀.₂O₁.₉ on monolayer MoS₂", "family": "amorphous insulators on monolayer channels", "design": {"channel": "MoS2", "host": "Ti", "guest": "La", "share": 0.2, "nitrogen": 0}, "what": "one periodic stack of amorphous Ti₀.₈La₀.₂O₁.₉ and monolayer MoS₂, with two interfaces", "formula": "La8Mo12Ti32H8O80S24", "method": "A stack is periodic, with one perfect trigonal prismatic sheet of 12 formula units between the two faces of a film of the insulator. The film was melted and quenched alone by the learned potential PET-MAD, with every mass set to 25 u, and four hydrogens on each face, which extra anions balance (two H₂O in an oxide). Restraints kept it within 21 Å, the anions apart, and each hydrogen on an anion near its face. That potential, with D3's dispersion, laid the sheet on the film and set the stack's height. Then r²SCAN+rVV10 relaxed its atoms for up to about eight steps at Γ, and r²SCAN at one other k-point lined up the sheet and the film's middle by the potentials at their atoms. The insulator's edges are medians over 6 cells of the glass alone, which PET-MAD quenched and r²SCAN relaxed. They are from PBE0 with 1/ε∞ of exact exchange, in one snapshot of PET-MAD's zero-point and 300 K vibrations. The sheet is cut from the 2H crystal, as r²SCAN+rVV10 relaxes that. Its edges are the free sheet's in HSE06, each moved as spin–orbit coupling moves r²SCAN's. The code is our DFT code, but for the crystal, the spin–orbit shifts and the glass's ε∞, which are VASP's.", "check_against_measurements": {"summary": "This method failed its check, against 20 barriers for holes by photoemission on MoS₂ and WS₂ of one or more layers. A change of insulator was 1.31 eV off (root mean square), where 0.5 was allowed and predicting no change gives 1.28. The values were 1.0 eV off, and the worst, one each of TiO₂ and ZnO, 2.5 eV. Three changes of channel on silica were 0.95 eV off, against 0.57. Six conduction edges by internal photoemission were from 0.4 eV too low to 1.4 eV too high. These figures are from before hydrogen was tethered to the anions in the melt. The channel's gap, which the barrier for electrons subtracts, is unchecked, as are the density, the permittivity and the bonds.", "properties": {}}, "caveats": ["The barriers rest on the dipoles of the film's faces, which the potential and the assumed amount of hydrogen set, and the standard errors leave that out. The potential feels no long-range field, and nothing keeps a film unpolarised. So a stack's barriers are for the film's middle, between faces whose own can differ by 2 eV. An insulator that is grown on a sheet may meet it quite differently, and its screening of the sheet's gap isn't included.", "A stack has a gap if r²SCAN gives it over 0.3 eV at its one k-point. The others are averaged in, and the mean is unsound if they are the majority.", "By our own rule, a cell is partly crystallised if its cations' strongest Bragg peak is over half a perfect crystal's. Glassy ones have 0.15 to 0.4 of it, and some lie between.", "The hybrid's gaps of these glasses can miss those of real films by about 2 eV either way. Silica's is 9.9 eV against a measured 8.9 (Afanas'ev and Stesmans, 2000).", "The quick quench leaves defects in some films, such as molecules of water, or silicon with under four anions."], "against_photoemission": "This very pair wasn't compared. In the check's TiO₂ on monolayer MoS₂, the barrier for holes is within 0.1 eV of one group's measured value. In the check's TiO₂ on multilayer MoS₂, the barrier for holes is 2.49 eV above one group's measured value. Those two groups' measurements conflict by about 2.5 eV, once the calculated change with thickness is allowed for. This design may miss by another amount.", "this_stack": {"electron_barrier_ev": 1.08, "hole_barrier_ev": 1.662, "r2scan_gap_at_one_k_point_ev": 1.823}, "mean_of_all_stacks": {"electron_barrier_ev": 1.113, "hole_barrier_ev": 1.63, "percent_with_a_gap": 100.0}, "partly_crystallised": false, "strongest_bragg_peak_of_the_cations": 0.212, "closest_pair_across_without_hydrogen": {"atoms": "S–O", "angstrom": 3.0}, "hydrogens_on_no_anion": 0, "oxygens_with_two_or_more_hydrogens": 0, "quench_ps": 14.1, "structure_from_learned_potential": {"lattice_angstrom": [[11.0, 0.0, 0.0], [-5.5, 9.526, 0.0], [0.0, 0.0, 25.68]], "sites_fractional": [["Mo", 0.1674, 0.6733, 0.061], ["S", 0.833, 0.3407, 0.9987], ["S", 0.8314, 0.3403, 0.1184], ["Mo", 0.3324, 0.0063, 0.0602], ["S", 0.9999, 0.6727, 0.0014], ["S", 0.9983, 0.6732, 0.1209], ["Mo", 0.1674, 0.1736, 0.0594], ["S", 0.8338, 0.8399, 0.9992], ["S", 0.8324, 0.8412, 0.1202], ["Mo", 0.3327, 0.5061, 0.0597], ["S", 0.0011, 0.1739, 0.9988], ["S", 0.0011, 0.1736, 0.1196], ["Mo", 0.4984, 0.8392, 0.0597], ["S", 0.167, 0.5082, 0.9995], ["S", 0.1668, 0.5056, 0.1208], ["Mo", 0.4985, 0.3397, 0.0592], ["S", 0.1666, 0.006, 0.9994], ["S", 0.1668, 0.0081, 0.1206], ["Mo", 0.6654, 0.6731, 0.0596], ["S", 0.3327, 0.3402, 0.9988], ["S", 0.3331, 0.3399, 0.12], ["Mo", 0.8337, 0.0071, 0.0591], ["S", 0.4987, 0.6732, 0.999], ["S", 0.4991, 0.6731, 0.1201], ["Mo", 0.6646, 0.1726, 0.0586], ["S", 0.3315, 0.8396, 0.0002], ["S", 0.334, 0.841, 0.1212], ["Mo", 0.8306, 0.5066, 0.0598], ["S", 0.4974, 0.1723, 0.9989], ["S", 0.5, 0.1742, 0.1198], ["Mo", 0.0, 0.841, 0.0604], ["S", 0.6655, 0.5068, 0.9989], ["S", 0.6643, 0.5062, 0.1202], ["Mo", 0.0009, 0.3404, 0.0594], ["S", 0.6657, 0.0057, 0.9983], ["S", 0.6662, 0.007, 0.1194], ["O", 0.0794, 0.9853, 0.6297], ["La", 0.9827, 0.7234, 0.8076], ["O", 0.937, 0.6939, 0.301], ["Ti", 0.2137, 0.6639, 0.387], ["Ti", 0.2022, 0.7644, 0.5648], ["Ti", 0.0336, 0.2122, 0.5923], ["O", 0.0355, 0.5995, 0.544], ["La", 0.4876, 0.6549, 0.7863], ["Ti", 0.0093, 0.8312, 0.3523], ["O", 0.4782, 0.2373, 0.4819], ["O", 0.9337, 0.0447, 0.559], ["O", 0.6854, 0.4336, 0.5718], ["O", 0.3824, 0.6207, 0.6417], ["O", 0.3886, 0.8447, 0.375], ["O", 0.4977, 0.4971, 0.7091], ["O", 0.9094, 0.0112, 0.8363], ["O", 0.7322, 0.8085, 0.3364], ["Ti", 0.8758, 0.2437, 0.7008], ["O", 0.9809, 0.4821, 0.2301], ["O", 0.332, 0.3023, 0.3384], ["O", 0.6807, 0.7675, 0.7088], ["O", 0.881, 0.7183, 0.6775], ["O", 0.188, 0.4191, 0.2522], ["Ti", 0.4722, 0.8329, 0.446], ["Ti", 0.3261, 0.9594, 0.3415], ["O", 0.6022, 0.6975, 0.5847], ["O", 0.0342, 0.929, 0.7486], ["O", 0.0254, 0.5255, 0.7996], ["O", 0.0394, 0.5024, 0.4087], ["Ti", 0.9938, 0.5618, 0.2899], ["Ti", 0.8342, 0.0082, 0.3247], ["O", 0.1003, 0.7207, 0.7271], ["O", 0.1473, 0.8015, 0.3776], ["O", 0.4539, 0.5599, 0.8606], ["O", 0.8985, 0.761, 0.4097], ["Ti", 0.5509, 0.0567, 0.6136], ["Ti", 0.3922, 0.8827, 0.8269], ["O", 0.4704, 0.419, 0.5397], ["O", 0.2937, 0.6549, 0.5533], ["Ti", 0.0795, 0.8426, 0.6824], ["O", 0.0964, 0.2572, 0.3773], ["Ti", 0.3124, 0.5787, 0.2871], ["Ti", 0.6103, 0.7378, 0.2764], ["Ti", 0.6172, 0.2646, 0.7075], ["O", 0.849, 0.9596, 0.4571], ["O", 0.9991, 0.1493, 0.2834], ["O", 0.1787, 0.0065, 0.3234], ["O", 0.9825, 0.0018, 0.3646], ["La", 0.7483, 0.0648, 0.5156], ["O", 0.3877, 0.8836, 0.6054], ["O", 0.3084, 0.7223, 0.7817], ["Ti", 0.1404, 0.5785, 0.7486], ["O", 0.0646, 0.7671, 0.8881], ["O", 0.7114, 0.6675, 0.4838], ["O", 0.9363, 0.3754, 0.3182], ["O", 0.7413, 0.6243, 0.7824], ["O", 0.3327, 0.4035, 0.4456], ["O", 0.6993, 0.6859, 0.231], ["O", 0.2829, 0.6866, 0.4527], ["O", 0.7352, 0.2397, 0.753], ["O", 0.5292, 0.0828, 0.8529], ["O", 0.4765, 0.1903, 0.6333], ["O", 0.842, 0.7108, 0.5736], ["O", 0.2502, 0.4864, 0.7341], ["O", 0.8426, 0.1979, 0.2177], ["Ti", 0.5572, 0.1873, 0.4295], ["O", 0.9312, 0.1459, 0.6553], ["O", 0.5978, 0.1487, 0.5529], ["O", 0.8083, 0.1168, 0.3669], ["O", 0.7455, 0.315, 0.4129], ["O", 0.1793, 0.6459, 0.3046], ["O", 0.9476, 0.3002, 0.569], ["O", 0.1392, 0.1154, 0.4661], ["O", 0.233, 0.2799, 0.6445], ["O", 0.939, 0.2433, 0.456], ["Ti", 0.1466, 0.1678, 0.3295], ["O", 0.2696, 0.9468, 0.8044], ["O", 0.3073, 0.16, 0.5619], ["Ti", 0.3028, 0.286, 0.5003], ["Ti", 0.2821, 0.081, 0.7615], ["Ti", 0.6592, 0.5928, 0.5483], ["O", 0.5909, 0.5309, 0.3914], ["Ti", 0.4018, 0.4602, 0.3771], ["La", 0.75, 0.1092, 0.8258], ["Ti", 0.9942, 0.3183, 0.258], ["O", 0.71, 0.4443, 0.6902], ["O", 0.5695, 0.8975, 0.8119], ["Ti", 0.9978, 0.1152, 0.43], ["La", 0.8966, 0.5309, 0.6201], ["O", 0.6429, 0.9538, 0.6042], ["Ti", 0.9012, 0.316, 0.3932], ["O", 0.922, 0.1638, 0.7565], ["O", 0.1103, 0.7558, 0.6269], ["O", 0.2036, 0.1794, 0.7889], ["O", 0.4758, 0.5686, 0.3068], ["O", 0.2628, 0.0172, 0.692], ["Ti", 0.0125, 0.0698, 0.781], ["Ti", 0.4638, 0.7555, 0.5854], ["O", 0.4433, 0.1243, 0.3745], ["La", 0.1164, 0.4709, 0.5004], ["Ti", 0.3382, 0.4669, 0.6782], ["La", 0.8114, 0.8831, 0.636], ["Ti", 0.5161, 0.2731, 0.558], ["La", 0.9807, 0.8625, 0.505], ["O", 0.4664, 0.2086, 0.7504], ["O", 0.2915, 0.5509, 0.3631], ["Ti", 0.2618, 0.13, 0.6318], ["O", 0.4428, 0.7321, 0.2522], ["O", 0.571, 0.0359, 0.4478], ["O", 0.5653, 0.7572, 0.4176], ["O", 0.185, 0.3167, 0.5401], ["O", 0.9912, 0.4267, 0.6909], ["Ti", 0.7018, 0.7067, 0.4138], ["Ti", 0.7034, 0.6148, 0.7162], ["O", 0.3167, 0.7984, 0.8865], ["O", 0.1943, 0.8786, 0.5199], ["O", 0.7131, 0.9504, 0.2653], ["O", 0.698, 0.1824, 0.661], ["O", 0.3881, 0.9578, 0.2776], ["O", 0.5297, 0.8388, 0.5136], ["H", 0.8038, 0.2414, 0.1955], ["H", 0.7323, 0.0199, 0.2379], ["H", 0.7781, 0.6776, 0.2435], ["H", 0.4163, 0.8914, 0.2656], ["H", 0.2183, 0.7813, 0.892], ["H", 0.0274, 0.7588, 0.9225], ["H", 0.4909, 0.1412, 0.8625], ["H", 0.4295, 0.514, 0.8938]]}, "structure_after_r2scan": {"lattice_angstrom": [[11.0, 0.0, 0.0], [-5.5, 9.526, 0.0], [0.0, 0.0, 25.68]], "sites_fractional": [["Mo", 0.1638, 0.6789, 0.0623], ["S", 0.8302, 0.3461, 0.0], ["S", 0.8287, 0.3457, 0.1206], ["Mo", 0.3299, 0.012, 0.0618], ["S", 0.9968, 0.6786, 0.0023], ["S", 0.9957, 0.6789, 0.1228], ["Mo", 0.1641, 0.1792, 0.0607], ["S", 0.8308, 0.8457, 0.0004], ["S", 0.8299, 0.8468, 0.1221], ["Mo", 0.3305, 0.5125, 0.0611], ["S", 0.9973, 0.1795, 0.9999], ["S", 0.9984, 0.1793, 0.1214], ["Mo", 0.4962, 0.845, 0.0612], ["S", 0.1641, 0.5138, 0.0005], ["S", 0.1642, 0.5115, 0.1223], ["Mo", 0.497, 0.3457, 0.0609], ["S", 0.1637, 0.0115, 0.0005], ["S", 0.1637, 0.0134, 0.1224], ["Mo", 0.6635, 0.6792, 0.0612], ["S", 0.3307, 0.3462, 0.0], ["S", 0.3306, 0.3456, 0.1218], ["Mo", 0.8305, 0.0127, 0.0608], ["S", 0.4969, 0.6791, 0.0002], ["S", 0.497, 0.6787, 0.1221], ["Mo", 0.6626, 0.1781, 0.0604], ["S", 0.329, 0.8454, 0.0014], ["S", 0.3308, 0.8458, 0.1229], ["Mo", 0.8288, 0.5124, 0.0613], ["S", 0.4953, 0.1778, 0.0001], ["S", 0.4976, 0.1795, 0.1219], ["Mo", 0.9969, 0.8464, 0.0618], ["S", 0.6634, 0.5129, 0.0001], ["S", 0.6625, 0.5121, 0.122], ["Mo", 0.9975, 0.3461, 0.061], ["S", 0.6628, 0.0112, 0.9998], ["S", 0.663, 0.0116, 0.1214], ["O", 0.0815, 0.9853, 0.6301], ["La", 0.9805, 0.717, 0.8073], ["O", 0.9374, 0.693, 0.2996], ["Ti", 0.2145, 0.6639, 0.3864], ["Ti", 0.2017, 0.7628, 0.5643], ["Ti", 0.0326, 0.209, 0.5909], ["O", 0.0362, 0.5984, 0.5433], ["La", 0.4874, 0.6453, 0.7866], ["Ti", 0.0092, 0.8315, 0.3505], ["O", 0.4767, 0.2349, 0.4814], ["O", 0.9338, 0.0414, 0.5574], ["O", 0.6855, 0.4339, 0.5719], ["O", 0.3837, 0.6235, 0.6426], ["O", 0.3873, 0.8442, 0.3745], ["O", 0.4975, 0.4943, 0.7083], ["O", 0.9158, 0.0133, 0.837], ["O", 0.7314, 0.8067, 0.3352], ["Ti", 0.8792, 0.2425, 0.7006], ["O", 0.9841, 0.4803, 0.2293], ["O", 0.3308, 0.3014, 0.3387], ["O", 0.6785, 0.7644, 0.708], ["O", 0.8833, 0.7188, 0.6783], ["O", 0.1877, 0.412, 0.2543], ["Ti", 0.4728, 0.8318, 0.4459], ["Ti", 0.3255, 0.9585, 0.3409], ["O", 0.6008, 0.6946, 0.5842], ["O", 0.0369, 0.9277, 0.7489], ["O", 0.0285, 0.5251, 0.7986], ["O", 0.0401, 0.5013, 0.4078], ["Ti", 0.9947, 0.5615, 0.2892], ["Ti", 0.8326, 0.0083, 0.3232], ["O", 0.1043, 0.7205, 0.7266], ["O", 0.1462, 0.7992, 0.3757], ["O", 0.4539, 0.5509, 0.8612], ["O", 0.8992, 0.7619, 0.4079], ["Ti", 0.5513, 0.0548, 0.614], ["Ti", 0.3958, 0.8768, 0.8276], ["O", 0.4715, 0.4186, 0.5384], ["O", 0.2937, 0.6533, 0.5531], ["Ti", 0.0833, 0.8437, 0.6832], ["O", 0.0934, 0.2568, 0.3759], ["Ti", 0.3131, 0.576, 0.2872], ["Ti", 0.6103, 0.7362, 0.2759], ["Ti", 0.622, 0.264, 0.7078], ["O", 0.8465, 0.9574, 0.455], ["O", 0.9951, 0.1471, 0.2826], ["O", 0.1774, 0.0057, 0.3231], ["O", 0.9812, 0.002, 0.3633], ["La", 0.7489, 0.0647, 0.5154], ["O", 0.3878, 0.8827, 0.605], ["O", 0.3125, 0.7193, 0.7808], ["Ti", 0.1454, 0.5791, 0.7481], ["O", 0.0641, 0.7664, 0.8874], ["O", 0.713, 0.6673, 0.4832], ["O", 0.9362, 0.3759, 0.3172], ["O", 0.7404, 0.6235, 0.7821], ["O", 0.3302, 0.4028, 0.4451], ["O", 0.6972, 0.6818, 0.2301], ["O", 0.2833, 0.686, 0.4523], ["O", 0.744, 0.2431, 0.7527], ["O", 0.5353, 0.0771, 0.8523], ["O", 0.4792, 0.1909, 0.6331], ["O", 0.8427, 0.7115, 0.5733], ["O", 0.2517, 0.482, 0.7341], ["O", 0.8369, 0.194, 0.218], ["Ti", 0.5563, 0.1856, 0.4291], ["O", 0.9307, 0.1427, 0.6536], ["O", 0.5972, 0.1476, 0.5528], ["O", 0.8067, 0.1178, 0.3649], ["O", 0.7443, 0.3137, 0.4124], ["O", 0.179, 0.6436, 0.3041], ["O", 0.9446, 0.2945, 0.5668], ["O", 0.1386, 0.1138, 0.4651], ["O", 0.2346, 0.2788, 0.6449], ["O", 0.9387, 0.2416, 0.4549], ["Ti", 0.1453, 0.1692, 0.3284], ["O", 0.2758, 0.943, 0.8038], ["O", 0.31, 0.162, 0.562], ["Ti", 0.3055, 0.2859, 0.4996], ["Ti", 0.2889, 0.0795, 0.7621], ["Ti", 0.6596, 0.592, 0.5479], ["O", 0.5917, 0.5299, 0.3913], ["Ti", 0.4033, 0.4603, 0.377], ["La", 0.7537, 0.1012, 0.8245], ["Ti", 0.9929, 0.3194, 0.2567], ["O", 0.7123, 0.4439, 0.6898], ["O", 0.5704, 0.8863, 0.8128], ["Ti", 0.9975, 0.113, 0.4291], ["La", 0.8983, 0.5331, 0.6204], ["O", 0.6431, 0.9524, 0.6033], ["Ti", 0.9005, 0.3152, 0.3928], ["O", 0.9288, 0.1614, 0.7552], ["O", 0.1118, 0.7556, 0.6267], ["O", 0.2108, 0.1774, 0.7899], ["O", 0.476, 0.5664, 0.3065], ["O", 0.2661, 0.0166, 0.6922], ["Ti", 0.02, 0.0703, 0.7817], ["Ti", 0.463, 0.7543, 0.5861], ["O", 0.4423, 0.1233, 0.374], ["La", 0.1178, 0.4695, 0.4999], ["Ti", 0.339, 0.4654, 0.6777], ["La", 0.8122, 0.8808, 0.6355], ["Ti", 0.5171, 0.2713, 0.5583], ["La", 0.9795, 0.8595, 0.5042], ["O", 0.4729, 0.2074, 0.7514], ["O", 0.2927, 0.5517, 0.3627], ["Ti", 0.263, 0.1291, 0.6319], ["O", 0.4426, 0.7314, 0.2529], ["O", 0.5715, 0.0353, 0.4473], ["O", 0.5622, 0.7524, 0.4164], ["O", 0.1856, 0.3148, 0.5395], ["O", 0.9937, 0.4251, 0.6893], ["Ti", 0.7022, 0.7068, 0.4135], ["Ti", 0.7053, 0.6145, 0.7155], ["O", 0.3163, 0.7912, 0.8867], ["O", 0.1946, 0.8783, 0.5197], ["O", 0.712, 0.947, 0.2635], ["O", 0.6988, 0.1781, 0.6616], ["O", 0.3867, 0.955, 0.2769], ["O", 0.5295, 0.837, 0.5127], ["H", 0.793, 0.2369, 0.1984], ["H", 0.7312, 0.019, 0.237], ["H", 0.7787, 0.678, 0.2425], ["H", 0.4127, 0.8867, 0.2649], ["H", 0.219, 0.7766, 0.8917], ["H", 0.0323, 0.7723, 0.9217], ["H", 0.4992, 0.1388, 0.8596], ["H", 0.4295, 0.5053, 0.8944]]}, "definitions": "The barrier for holes is the channel's valence edge less the insulator's, and that for electrons is the insulator's conduction edge less the channel's. By our own rule, the glass's valence edge passes over one filled level for every 20 anions, which in oxides usually puts it 0.2 to 0.7 eV under the highest, and with nitrogen can put it further. Its conduction edge passes over up to as many empty levels that are spread over fewer than ten atoms.", "run_times": ["r²SCAN and HSE06 on the channel in our DFT code, 2 runs (3 to 12 atoms): 8 to 30 s each on 16 vCPUs (AMD EPYC, Intel Xeon).", "melt, quench and vibrations of the glass with PET-MAD, 6 runs (116 atoms): 938 to 2,749 s each on 4 vCPUs (AMD EPYC, Intel Xeon).", "r²SCAN relaxation of the glass in our DFT code, 6 runs (116 atoms): 180 to 1,814 s each on 16 vCPUs (AMD EPYC, Intel Xeon).", "levels of the glass in our DFT code, once with HSE06 and twice with dielectric-dependent PBE0, 6 runs (116 atoms): 400 to 1,444 s each on 16 vCPUs (AMD EPYC, Intel Xeon).", "melt and quench of the film with PET-MAD, 16 runs (128 atoms): 2,041 to 2,748 s each on 4 vCPUs (AMD EPYC).", "relaxation of the sheet on the film with PET-MAD and D3, 16 runs (164 atoms): 357 to 690 s each on 4 vCPUs (AMD EPYC).", "r²SCAN+rVV10 relaxation of the stack in our DFT code, 15 runs (164 atoms): 71 to 168 s each on 16 vCPUs (AMD EPYC, Intel Xeon).", "r²SCAN+rVV10 relaxation of the stack in our DFT code, with no result as it stopped with an error, 2 runs: 251 to 254 s each on 16 vCPUs (AMD EPYC)."]}